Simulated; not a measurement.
{"formula": "MgAl3", "space_group": "P6_3/mmc", "property": "relaxed structure and formation energy", "method": {"name": "r²SCAN", "program": "dft", "known_error": "On alloys and other crystals with few anions or none in our tests, it missed measured formation enthalpies by 0.05 eV per atom and volumes by 1.5% on average. Its competing phases and elements may have used any of our builds. Put on one zero, their energies agreed within 0.13 meV per atom in nine of ten, but about one magnetic run in fifty ended in another state."}, "notes": ["A learned potential took the relaxation's first steps, and DFT finished it. No distortion of lower symmetry was looked for, except any that an order of spins or orbitals brings, so the crystal may be unstable against one.", "The hull is built from a list of measured and predicted phases of these elements, in the same method. Most of those were relaxed by a learned potential and then loosely by DFT, which in a few left the potential's cell as it was.", "The states at the Fermi level are averaged over about 0.1 eV.", "The formation energy is relative to hcp Mg and fcc Al.", "The relaxed crystal is itself among the listed phases, one from the Materials Project."], "values": {"formation_energy_eV_per_atom": 0.03, "energy_above_hull_meV_per_atom": 39, "cohesive_energy_eV_per_atom": 3.09, "band_gap_eV": 0.0, "states_at_fermi_level_per_eV_per_atom": 0.39, "unenhanced_sommerfeld_coefficient_mJ_per_K2_per_mol_of_atoms": 0.93, "density_g_per_cm3": 2.53, "volume_Å3_per_atom": 17.3, "magnetic_order": "none", "dimensions_of_bonding": 3, "is_polar": false, "nearest_neighbours_Å": {"Al–Al": 2.81, "Mg–Al": 2.91}, "neighbours": {"Mg": "12 Al (6 at 2.91 and 6 at 2.93 Å) [anticuboctahedron]", "Al": "8 Al (2 at 2.81, 4 at 2.87 and 2 at 3.01 Å) and 4 Mg (2 at 2.91 and 2 at 2.93 Å) [anticuboctahedron]"}, "lowest_mixture_of_other_formulas": [{"formula": "MgAl2", "space_group": "P6_3/mmc", "share_of_atoms": 0.75, "formation_energy_eV_per_atom": -0.012, "structure_is_from": "the Materials Project"}, {"formula": "Al", "share_of_atoms": 0.25}], "energy_above_that_mixture_meV_per_atom": 39}, "structure": {"cell": {"a": 5.817, "c": 4.723}, "sites": [["Mg", "2c", "1/3", "2/3", 0.25], ["Al", "6h", 0.8389, 0.6778, 0.25]], "relaxed_in": "r²SCAN", "before_relaxation": {"source": "a calculated one from the Materials Project", "space_group": "P6_3/mmc", "cell": {"a": 5.849, "c": 4.666}, "sites": [["Mg", "2c", "1/3", "2/3", 0.25], ["Al", "6h", 0.8388, 0.6776, 0.25]]}}, "notes_on_the_results": {"notes": ["Another structure of this formula, one built by analogy with a form of MgGa₃, in space group Pm-3m, lies 21 meV per atom below the crystal. That structure has a formation energy of 0.009 eV per atom and 17.2 Å³ per atom, and is listed with 4 atoms in its primitive cell. On its own mesh of k-points, that structure's gap is zero in r²SCAN.", "No moments survive from a start with parallel spins."]}, "run_times": {"relaxation_and_ground_state": ["The learned potential PET-MAD, first guess at the structure, which DFT may not use (8 atoms): 12 s on 4 vCPUs (AMD EPYC).", "r²SCAN single point, 4 runs (8 atoms): from 8 s (80 k-points, spin-polarised) to 13 s (891 k-points) on 4 vCPUs (Intel Xeon), summing to 39 s.", "r²SCAN relaxation (8 atoms, 392 k-points, 5 steps): 13 s on 4 vCPUs (Intel Xeon).", "r²SCAN relaxation (8 atoms, 891 k-points, 5 steps): 10 s on 16 vCPUs (Intel Xeon).", "r²SCAN single point with band energies (8 atoms, 441 k-points, bands at 152 k-points): 15 s on 4 vCPUs (Intel Xeon).", "Together these used 7.9 vCPU-minutes."]}}